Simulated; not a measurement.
{"formula": "Ca2CuZn2As3", "space_group": "P6_3/mmc", "property": "effective masses", "method": {"name": "r²SCAN without spin–orbit coupling or phonons, as the bare bands' conductivity masses, averaged over each edge's carriers at 300 K", "program": "The DFT code and BoltzTraP2 26.3.1"}, "notes": ["A carrier's mass is the harmonic mean over directions.", "The distance to the next band is the least at one k-point, among the states within 0.1 eV of the edge.", "Spin–orbit coupling splits a degenerate valence top, and can make the holes' density-of-states mass lighter."], "caution": "Some of these results are doubtful; see the notes after them.", "structure": {"cell": {"a": 4.153, "c": 21.88}, "sites": [["Ca", "4e", 0, 0, 0.1595], ["Cu", "2c", "1/3", "2/3", 0.25], ["Zn", "4f", "1/3", "2/3", 0.542], ["As", "2d", "1/3", "2/3", 0.75], ["As", "4f", "1/3", "2/3", 0.0766]], "relaxed_in": "r²SCAN", "starting_structure": "a calculated one, made by putting other elements into a structure from the Materials Project or the Crystallography Open Database and relaxing it with the learned potential PET-OMat"}, "values": {"electron_mass_mₑ": 0.17, "electron_masses_by_direction_mₑ": {"in the ab plane": 0.12, "along c": 15}, "electron_density_of_states_mass_mₑ": 0.57, "effective_density_of_conduction_states_at_300_K_per_cm3": 1.1e+19, "conduction_bottom_at": "Γ", "distance_to_the_next_conduction_band_eV": 0.0, "hole_mass_mₑ": 0.29, "hole_masses_by_direction_mₑ": {"in the ab plane": 0.21, "along c": 1.5}, "hole_density_of_states_mass_mₑ": 0.58, "effective_density_of_valence_states_at_300_K_per_cm3": 1.1e+19, "valence_top_at": "Γ", "distance_to_the_next_valence_band_eV": 0.0}, "ground_state": {"method": "r²SCAN", "program": "dft", "energy_above_hull_meV_per_atom": 0, "magnetic_order": "none"}, "notes_on_the_results": {"notes": ["Two bands meet at the conduction bottom.", "Two bands meet at the valence top.", "The gap of these bands, 0.37 eV, is well under HSE06's with spin–orbit coupling, 0.78, so a light band's mass is probably too light.", "The remaining notes are on the crystal's structure and ground state.", "In r²SCAN, a gap as narrow as this crystal's is often half the real one, or less."], "on_the_method": {"known_error": "These bands' gap is far from HSE06's, which our tests don't cover, and a light band's mass can then be off by a factor of two or more."}}, "run_times": {"this_property": ["r²SCAN single point with band energies, 2 runs (16 atoms, 128 k-points): 15 s (bands at 1 k-point) and 31 s (bands at 28 k-points) on 4 vCPUs (AMD EPYC).", "r²SCAN single point with band energies, 5 runs (16 atoms, 128 k-points): from 12 s (bands at 44 k-points) to 29 s (bands at 175 k-points) on 16 vCPUs (AMD EPYC), summing to 1.9 min.", "BoltzTraP2, band interpolation and Boltzmann transport (16 atoms, 8 bands, 321 irreducible k-points): 21 s on 4 vCPUs (Intel Xeon).", "Together these used 36 vCPU-minutes."]}}